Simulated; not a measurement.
{"formula": "YNi4P3", "space_group": "P4/mmm", "property": "optical response and colour of a metal", "method": {"name": "r²SCAN", "program": "dft", "known_error": "In our tests on 21 metals, its reflectance near 633 nm missed the measured one by 4 percentage points in the median, but by 19 to 28 in copper, TiN and AuAl₂, and in an earlier test by 38 in VN."}, "notes": ["The spectrum is that of independent particles, without local fields or spin–orbit coupling. The free electrons' damping isn't calculated, but taken as 0.1 eV. The transitions between bands are smeared by 0.1 eV, and their lifetimes, which would smooth peaks and dips, are left out.", "A reflectance is a flat surface's at normal incidence, and the colour is that of its mirror reflection in daylight. They and ε are means over polarisations. The film is free-standing and has that mean ε, and the sunlight is AM1.5G. The sphere is far smaller than the wavelength, and a value for a range is a mean over photon energy. The dip is the lowest clear local minimum from 390 to 750 nm, and its place is only rough.", "The lowest plasmon is taken as the first energy at which ε₁ rises through zero with an ε₂ under 2, or under 5 if that zero is sharp. The strongest peak of energy loss can lie far higher. Over 8 eV ε₁ often grazes zero, so the plasmon can be many eV wide, and another zero could have counted. Its energy hasn't been tested against measurement."], "values": {"unscreened_plasma_energy_of_free_electrons_eV": 4.82, "least_unscreened_plasma_energy_over_polarisations_eV": 4.53, "polarisation_of_plasmon_and_onset": "none, as they are those of the mean ε", "lowest_plasmon_eV": 19.82, "interband_onset_eV": null, "reflectance_percent": {"450 nm": 40, "550 nm": 45, "633 nm": 45, "650 nm": 45}, "permittivity_at_633_nm": {"ε1": 1.8, "ε2": 15}, "dip_in_reflectance": {"wavelength_nm": 440, "reflectance_percent": 39}, "interband_ε2": {"0.5 eV": 42, "0.75 eV": 22, "1 eV": 16, "1.25 eV": 15, "1.5 eV": 15, "2 eV": 14, "3 eV": 12, "5 eV": 8.9}, "colour_CIELAB": {"L*": 73, "a*": -1, "b*": 5, "C*": 5}, "sunlight_absorbed_by_an_opaque_piece_percent": 46, "daylight_through_a_10_nm_film_percent": 33, "width_of_hyperbolic_range_eV": 0.0, "absorption_of_a_small_sphere_in_water_um2_per_um3": {"400 to 700 nm": 17, "700 to 1350 nm": 8.8}, "mean_interband_ε2_from_800_to_2500_nm": 19}, "structure": {"cell": {"a": 3.808, "c": 7.22}, "sites": [["Y", "1a", 0, 0, 0], ["Ni", "4i", 0, 0.5, 0.3236], ["P", "1b", 0, 0, 0.5], ["P", "2h", 0.5, 0.5, 0.1604]], "relaxed_in": "r²SCAN", "starting_structure": "a calculated one from the Alexandria database"}, "ground_state": {"method": "r²SCAN", "program": "dft", "energy_above_hull_meV_per_atom": 23, "magnetic_order": "none"}, "notes_on_the_results": {"notes": ["The free electrons' plasma energy is 4.82 eV (5.0 across c and 4.5 along c). The mean ε₁ first rises through zero at 1.68 eV, but with an ε₂ of 14 that is too damped to count as a plasmon. The lowest zero that is sharp, or has little loss, is the plasmon at 19.82 eV.", "Up to 8 eV, the mean ε₂ of the transitions between bands has a local peak of 9.3 at 4.7 eV. It is already over 1 at 0.3 eV, the lowest energy that is looked at, so no onset is given. A clear window, in which it stays under 1 just above the plasmon, is looked for only where the plasmon lies under 5 eV.", "At 633 nm, by axis, ε is 3.1 + 12i across c and −0.67 + 20i along c. Depending on the polarisation, it reflects 41% across c and 54% along c, a contrast of 14 points by the unrounded values.", "Between 0.5 and 5 eV, a small sphere of it in water absorbs with its most prominent peak at 4.00 eV, where its cross-section for each volume is 42 μm² per μm³ and ε is −0.01 + 8.5i for the polarisation that absorbs most. The sphere's plasmon needs ε₁ near −3.5 and a small ε₂.", "From 7.04 eV to 8 eV, the highest that is looked at, ε₁ is negative for one polarisation and positive for another, and that is the widest of several such stretches. But to count as hyperbolic it has to be larger in size than ε₂ in both, and no such range is 0.05 eV wide. Within that stretch it comes nearest at 7.31 eV, where ε is 0.97 + 7.5i across c and −1.1 + 9.2i along c."]}, "run_times": {"this_property": ["r²SCAN single point with independent-particle optics (8 atoms, 576 k-points, 110 bands, k·p interpolation between the k-points): 93 s on 4 vCPUs (AMD EPYC)."]}}